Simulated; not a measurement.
{"formula": "La5Si3", "space_group": "I4/mcm", "property": "relaxed structure and ground state", "method": {"name": "rev-vdW-DF2", "program": "VASP 6.6.1", "in_general": "The crystal is relaxed with density functional theory in VASP, a plane-wave PAW code, using rev-vdW-DF2, a nonlocal van der Waals functional, with spin. DFT starts from a learned potential's guess (PET-MAD or PET-OMat) where that lies near the starting structure, and from the starting structure too where the guess goes far. A few collinear magnetic orders are tried wherever a moment survives, and the relaxation keeps the starting symmetry unless such an order lowers it. All this is at 0 K, for perfectly ordered crystals, without zero-point energy, spin–orbit coupling or a Hubbard U. VASP gives the energies, forces and stresses, and our own optimiser moves the atoms and the cell, with the stress corrected for the finite cutoff."}, "structure": {"cell": {"a": 7.978, "c": 13.709}, "sites": [["La", "4c", 0, 0, 0], ["La", "16l", 0.1785, 0.6785, 0.1486], ["Si", "4a", 0, 0, 0.25], ["Si", "8h", 0.3863, 0.8863, 0]], "relaxed_in": "rev-vdW-DF2", "starting_structure": "a measured one from the Crystallography Open Database", "before_relaxation": {"space_group": "I4/mcm", "cell": {"a": 7.976, "c": 14.107}, "sites": [["La", "4c", 0, 0, 0], ["La", "16l", 0.1769, 0.6769, 0.1466], ["Si", "4a", 0, 0, 0.25], ["Si", "8h", 0.3865, 0.8865, 0]]}}, "values": {"volume_Å3_per_atom": 27.27, "density_g_per_cm3": 5.93, "formation_energy_eV_per_atom": -0.62, "band_gap_eV": 0.0, "magnetic_order": "none"}, "measured": ["Measured at an unlisted temperature: a = 7.976 Å and c = 14.107 Å (Gout et al., Journal of Alloys and Compounds 338, 153, 2002; COD 1531377). The relaxed volume is 2.8% smaller. In the measured cell, the relaxed fractional coordinates put every atom within 0.04 Å of its measured place."], "notes_on_the_results": {"notes": ["Relaxed La₅Si₃: space group I4/mcm, 16 atoms in the primitive cell, 27.27 Å³ per atom, 5.93 g/cm³", "Neighbours: La1 has 6 Si (4 at 3.21 and 2 at 3.43 Å) and 8 La at 3.57 Å. La2 has 5 Si (1 at 3.11, 2 at 3.14 and 2 at 3.25 Å) and 11 La at 3.22 to 4.15 Å. Si1 has 10 La (8 at 3.25 and 2 at 3.43 Å). Si2 has 1 Si at 2.57 Å and 8 La (2 at 3.11, 4 at 3.14 and 2 at 3.21 Å).", "Formation energy: −0.620 eV per atom, from double hcp La (space group P6_3/mmc) and Si (space group Fd-3m).", "Magnetism: no moments. No lower state came from starting with parallel or opposed spins.", "Band gap (rev-vdW-DF2): none, so it is a metal. The density of states at the Fermi level, averaged over about 0.1 eV, is 1.01 per eV per atom."]}, "run_times": {"this_calculation": ["VASP, rev-vdW-DF2 single point, 10 runs: from 60 s (16 atoms, 16 k-points, spin-polarised, light settings) to 7.2 min (32 atoms, 32 k-points, spin-polarised, light settings) on 32 vCPUs, summing to 29 min.", "The learned potential PET-OMat, finite-difference Hessian to precondition DFT's relaxation (16 atoms): 7 s on 4 vCPUs (Intel Xeon).", "VASP, rev-vdW-DF2 relaxation (16 atoms, 75 k-points, 4 steps): 5.6 min on 32 vCPUs (Intel Xeon).", "VASP, rev-vdW-DF2 single point with band energies (16 atoms, 5×5×5 k-mesh, bands at 49 k-points): 3.8 min on 32 vCPUs (Intel Xeon).", "Together these used 20 vCPU-hours."]}}